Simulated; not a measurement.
{"formula": "Rb2TaSCl5", "space_group": "I4mm", "property": "refractive index and optical absorption", "method": {"name": "r²SCAN+rVV10 by independent particles, moved to HSE06's gap, without excitons, local fields, phonons or spin–orbit coupling", "program": "dft", "known_error": "In our tests on 54 crystals with direct gaps over 1.2 eV, it missed the refractive index measured below the gap by 3% on average, while Abbe numbers were about a quarter too high, and absorption near the edge was often only half the measured."}, "notes": ["The onsets share the error of HSE06's gap. We have no test on such crystals, and in our tests on other compounds of early transition metals HSE06 was usually wider than the measured gap, mostly an edge of absorption, by 0.4 to 1.0 eV.", "The remaining notes are on the crystal's structure and ground state.", "The gap of a halide in r²SCAN+rVV10 is typically 25 to 35% too narrow, by our tests."], "values": {"refractive_index_at_long_wavelengths": 1.92, "electronic_permittivity": 3.7, "refractive_index_at_589_nm": 1.99, "refractive_index_at_589_nm_by_polarisation": {"across c": 1.92, "along c": 2.13}, "birefringence_at_long_wavelengths": 0.162, "birefringence_at_589_nm": 0.209, "abbe_number": 17, "onset_of_direct_absorption_at_1_per_μm_eV": 3.85, "onset_above_band_gap_eV": 0.55, "onset_of_direct_absorption_at_10_per_μm_eV": 3.93, "direct_absorption_at_589_nm_per_μm": 0, "efficiency_of_an_ideal_solar_cell_0.5_μm_thick_by_direct_absorption_percent": 0.5}, "structure": {"cell": {"a": 6.941, "c": 10.216}, "sites": [["Rb", "4b", 0, 0.5, 0], ["Ta", "2a", 0, 0, 0.2285], ["S", "2a", 0, 0, 0.0129], ["Cl", "2a", 0, 0, 0.4825], ["Cl", "8c", 0.2429, 0.2429, 0.2538]], "relaxed_in": "r²SCAN+rVV10", "starting_structure": "a calculated one from the Alexandria database"}, "ground_state": {"method": "r²SCAN+rVV10", "program": "dft", "energy_above_hull_meV_per_atom": 0, "magnetic_order": "none"}, "notes_on_the_results": {"notes": ["Every transition is moved up by 0.80 eV, which makes the least direct gap 3.30 eV, as in HSE06. That is also its band gap, to within 0.02 eV.", "The transition across r²SCAN+rVV10's least direct gap, at Γ, is weak: its Kane energy 2|p|²/m is 0.03 eV, as a mean over polarisations (0.04 across c and 0.00 along c). That is summed over the 2 transitions within about 0.03 eV of the lowest. The first transition at that point whose mean Kane energy is 1 eV or more lies 0.63 eV higher.", "Direct absorption that is under 1 per μm, but can still matter in a thick piece, begins at the least direct gap of 3.30 eV.", "Up to 10 eV, the mean ε₂, smoothed by 0.1 eV, has peaks of 5.8 at 4.8 eV, 1.4 at 5.8 eV and 3.0 at 7.1 eV."]}, "run_times": {"this_property": ["HSE06 single point with band energies (9 atoms, 75 k-points, bands at 5 k-points): 22 s on 16 vCPUs (Intel Xeon).", "r²SCAN+rVV10 single point with independent-particle optics (9 atoms, 75 k-points, 86 bands, k·p interpolation between the k-points): 49 s on 4 vCPUs (Intel Xeon).", "r²SCAN+rVV10 single point with independent-particle optics (9 atoms, 75 k-points, 1 k-point for the optics, 25 empty bands): 33 s on 4 vCPUs (Intel Xeon).", "Together these used 11 vCPU-minutes."]}}